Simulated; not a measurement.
{"formula": "Cu2SO4", "space_group": "Fddd", "property": "spin–orbit splittings at the band edges", "method": {"name": "r²SCAN with spin–orbit coupling", "program": "dft", "known_error": "In our tests on 11 semiconductors with no atom heavier than tellurium, r²SCAN's split-off energies were typically 5% under the measured ones (in Carrier and Wei, arXiv:cond-mat/0403409), while its gaps are usually too narrow, and its spin splittings have had only one test against measurement (Sakano et al., arXiv:1205.3005)."}, "notes": ["The bands, and so the gap, were made self-consistent with spin–orbit coupling, with no atom moved.", "The crystal has an inversion, which with time reversal keeps every level twofold, so no band's spins are split.", "Coordinates of k are in the reciprocal axes of the conventional cell.", "The remaining notes are on the crystal's structure and ground state.", "r²SCAN binds monovalent Cu in oxides too weakly against divalent Cu and the metal, by about 0.1 eV for each Cu atom in our test against measurement. So it makes Cu₂O unstable against CuO and Cu, though the real one is stable.", "r²SCAN+rVV10 puts Cu's and Ag's filled d levels too high, so such a compound's gap is typically 0.8 to 1.5 eV too narrow, and can close."], "values": {"r²SCAN_gap_without_the_coupling_eV": 1.59, "r²SCAN_gap_with_the_coupling_eV": 1.58, "valence_top_at": "near k = (0.19, 1, 1)", "conduction_bottom_at": "Γ", "valence_spin_splitting_meV": 0, "valence_spin_splitting_coefficient_α_eV_Å": 0, "conduction_spin_splitting_meV": 0, "conduction_spin_splitting_coefficient_α_eV_Å": 0}, "structure": {"origin_choice": 2, "cell": {"a": 4.298, "b": 10.917, "c": 14.481}, "sites": [["Cu", "16g", 0.125, 0.125, 0.4303], ["S", "8a", 0.125, 0.125, 0.125], ["O", "32h", 0.0709, 0.2971, 0.4355]], "relaxed_in": "r²SCAN+rVV10", "starting_structure": "a calculated one from the Materials Project"}, "ground_state": {"method": "r²SCAN+rVV10", "program": "dft", "energy_above_hull_meV_per_atom": 86, "magnetic_order": "none"}, "notes_on_the_results": {"notes": ["Without the coupling, neither edge is a threefold level that lies clear of the other bands, so no split-off energy is given."]}, "run_times": {"this_property": ["r²SCAN single point, 2 runs (14 atoms): 5 s (81 k-points) and 10 s (240 k-points) on 4 vCPUs (AMD EPYC).", "r²SCAN single point with band energies (14 atoms, 81 k-points, bands at 95 k-points): 11 s on 16 vCPUs (AMD EPYC).", "r²SCAN single point with band energies, 2 runs (14 atoms, 81 k-points): 5 s (bands at 21 k-points) and 5 s (bands at 7 k-points) on 4 vCPUs (AMD EPYC).", "r²SCAN+SOC single point with band energies (14 atoms, 81 k-points, with a search for the band edges): 2.2 min on 16 vCPUs (Intel Xeon).", "Together these used 40 vCPU-minutes."]}}